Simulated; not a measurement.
{"formula": "Zr6VRu5", "space_group": "Immm", "property": "magnetic ground state among collinear orders", "method": {"name": "r²SCAN", "program": "dft", "known_error": "On metals of V to Ni other than oxides and halides in our tests, it told rightly whether a magnet has a net moment or is an antiferromagnet in 82 of 96, made strong magnets' net moments 14% too large on average, and gave moments to 13 of 22 that have no magnetic order. Its competing phases and elements may have used any of our builds. Put on one zero, their energies agreed within 0.13 meV per atom in nine of ten, but about one magnetic run in fifty ended in another state."}, "notes": ["The moments are spins alone, and a site's is that within a sphere whose radius is about 0.4 of its atom's shortest bond.", "A label such as Ru2 counts that element's sites, in the structure's order.", "Plain r²SCAN's moments in the antiferromagnetic metals that we tested were about right where the measured ones are large, but 1 to 2 μB too high where those are about 2 μB or less. Plain r²SCAN also gives moments, small or large, to many metals that have no magnetic order."], "caution": "Some of these results are doubtful; see the notes after them.", "values": {"magnetic_order": "antiferromagnetic", "kind_of_order_is_decided_in_this_method": true, "net_moment_μB_per_formula_unit": 0.0, "site_moments_μB": {"V": [2.29, -2.29], "Ru2": [0.03, -0.03]}, "list_of_orders": [{"order": "the ground state's order (spins opposed in none of the V–V pairs at 4.63 Å, all at 6.55 Å and half at 8.02 Å)", "energy_meV_per_magnetic_atom": -13.5}, {"order": "parallel spins", "energy_meV_per_magnetic_atom": 0}, {"order": "spins opposed in none of the V–V pairs at 4.63 Å, none at 6.55 Å and all at 8.02 Å", "energy_meV_per_magnetic_atom": 5.6}, {"order": "spins opposed in all of the V–V pairs at 4.63 Å, all at 6.55 Å and half at 8.02 Å", "energy_meV_per_magnetic_atom": 6.5}]}, "structure": {"cell": {"a": 4.631, "b": 6.556, "c": 13.898}, "sites": [["Zr", "4g", 0, 0.2551, 0], ["Zr", "8l", 0, 0.2475, 0.3313], ["V", "2b", 0, 0.5, 0.5], ["Ru", "2c", 0.5, 0.5, 0], ["Ru", "4i", 0, 0, 0.1648], ["Ru", "4j", 0.5, 0, 0.3326]], "relaxed_in": "r²SCAN", "starting_structure": "a calculated one from the Alexandria database"}, "ground_state": {"method": "r²SCAN", "program": "dft", "energy_above_hull_meV_per_atom": 4}, "notes_on_the_results": {"notes": ["By their coarse meshes of k-points, the list's energies can be several meV off.", "Spins are parallel out to 4.63 Å, and opposed in all of the V–V pairs at 6.56 Å and in 2/3 at 8.03 Å. The spins form alternating (011) layers, 5.9 Å apart.", "This is the lowest state found from six collinear starts. The list's distances and energies, per V, are from rougher runs with fewer k-points, on the structure relaxed from parallel spins. With the two compared states relaxed and with the full k-points, this state lies 11.6 meV per V below parallel spins. The list leaves out further states, from +27 up."]}}